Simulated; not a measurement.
{"formula": "MnInF3", "space_group": "P-1", "property": "Bader charges", "method": {"name": "r²SCAN+U+rVV10 (U = 1.7 eV on Mn), with Bader's analysis of the density", "program": "our DFT code", "known_error": "In our tests on over 100 crystals, our DFT code's and VASP's mean charges of an element differed by 0.01 e in the median, and by about 0.3 e at most, in perchlorates, where our DFT code's match a calculation with all the electrons."}, "notes": ["A Bader charge is not an oxidation state: in a salt it's usually smaller, and in an alloy it also counts how the atoms share the space.", "Our own script averages the atoms' charges, and gives any maximum of the density on a bond between two like atoms of a non-metal or metalloid to those atoms.", "The remaining notes are on the crystal's structure and ground state.", "In our tests on five chlorides and bromides, the gap in r²SCAN with a U was up to 1.5 eV too narrow. We have tested no fluoride, whose gap may be several eV too narrow.", "r²SCAN+U+rVV10 can choose the wrong magnetic order, or give one to a crystal that really has none."], "caution": "The crystal's structure or ground state is in some doubt; see the notes after the results.", "structure": {"cell": {"a": 4.272, "b": 5.878, "c": 6.909, "alpha": 98.72, "beta": 92.99, "gamma": 109.55}, "sites": [["Mn", "2i", 0.1203, 0.2687, 0.4209], ["In", "2i", 0.3852, 0.7628, 0.1047], ["F", "2i", 0.0489, 0.893, 0.3295], ["F", "2i", 0.0711, 0.3636, 0.146], ["F", "2i", 0.3416, 0.6496, 0.554]], "relaxed_in": "r²SCAN+U+rVV10 (U = 1.7 eV on Mn)", "starting_structure": "a calculated one from the Alexandria database"}, "values": {"mean_charges_e": {"Mn": 1.64, "In": 0.89, "F": -0.84}, "mean_basin_volumes_Å3": {"Mn": 10.5, "In": 26.1, "F": 14.5}}, "ground_state": {"method": "r²SCAN+U+rVV10", "program": "our DFT code", "energy_above_hull_meV_per_atom": 88, "magnetic_order": "antiferromagnetic"}, "notes_on_the_results": {"notes": ["The remaining notes are on the crystal's structure and ground state.", "The crystal's relaxation began in space group C2/m with 10 atoms in the primitive cell, and didn't keep that symmetry.", "Another structure of this formula, one from the Materials Project in space group R3m, lies 33 meV per atom below the crystal."]}, "run_times": {"this_property": ["Our DFT code, r²SCAN+U+rVV10 single point with Bader charges (20 atoms, 120 k-points, spin-polarised): 46 s on 16 vCPUs (AMD EPYC)."]}}